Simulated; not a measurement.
{"material": "amorphous Si₈₀Ge₁₂P₈ oxide", "nominal_atomic_percent": {"Ge": 3.95, "O": 67.11, "P": 2.63, "Si": 26.32}, "how_its_cells_were_made": "The learned potential PET-MAD-S 1.6 cooled 6 melts of about 99 atoms (starting temperature 4400 to 4500 K) at 97 to 99 K/ps, with its pressure corrected to DFT's, to 45% of their starting temperature, and then to 300 K in a few ps. VASP, in r²SCAN+rVV10 without spin, then relaxed each glass's atoms and volume at 0 K. Springs kept the hot anions from pairing. So fast a quench leaves more disorder than a real glass has, and the composition may really crystallise or unmix.", "cell": "Number 1 of 6. One cell's values scatter about the glass's.", "atoms_in_the_cell": {"Ge": 4, "O": 65, "P": 2, "Si": 26}, "structure": {"method": "A learned potential's quench, last relaxed in r²SCAN+rVV10 by our DFT code.", "cubic_cell_side_angstrom": 11.361, "positions_angstrom": {"Ge": [[2.97, 4.11, 7.47], [2.53, 1.56, 4.51], [7.32, 7.27, 8.74], [6.45, 10.35, 9.77]], "O": [[8.18, 1.28, 1.94], [6.49, 11.21, 11.3], [2.28, 5.02, 8.76], [5.83, 2.57, 0.71], [5.92, 6.23, 8.92], [1.37, 1.56, 11.14], [1.05, 10.53, 4.16], [10.23, 1.9, 0.3], [8.72, 6.59, 9.57], [4.32, 0.57, 1.25], [10.54, 0.1, 2.35], [0.2, 8.93, 2.44], [1.08, 2.07, 3.67], [1.81, 3.98, 6.18], [9.64, 10.29, 8.06], [3.73, 3.51, 10.83], [4.79, 1.29, 10.05], [10.42, 7.96, 6.91], [2.92, 8.42, 9.34], [6.0, 0.7, 3.26], [4.25, 9.05, 0.11], [10.29, 2.6, 5.38], [7.51, 0.05, 8.83], [0.21, 3.5, 9.75], [7.58, 10.24, 6.56], [0.73, 6.4, 1.87], [7.66, 7.19, 7.02], [0.18, 4.49, 4.15], [7.61, 5.53, 4.83], [1.63, 10.97, 1.59], [9.85, 8.36, 11.22], [7.18, 8.8, 9.57], [10.51, 0.07, 5.49], [0.05, 8.74, 9.12], [0.71, 10.0, 6.88], [1.82, 0.85, 5.96], [3.44, 0.32, 3.76], [5.63, 3.57, 9.04], [3.66, 2.89, 4.54], [5.31, 7.35, 1.81], [3.91, 3.94, 2.08], [4.77, 9.76, 2.61], [0.03, 10.61, 10.92], [9.86, 5.78, 0.53], [5.54, 5.2, 0.37], [4.77, 10.11, 9.29], [8.26, 1.06, 4.55], [0.79, 6.37, 5.82], [7.13, 5.45, 2.36], [8.81, 1.09, 7.11], [11.22, 5.73, 8.25], [7.19, 4.64, 7.23], [2.78, 8.08, 2.13], [4.5, 4.87, 7.07], [2.68, 10.72, 10.5], [2.66, 5.31, 4.07], [7.54, 7.09, 0.45], [1.13, 8.36, 0.13], [9.62, 5.54, 6.32], [7.07, 3.14, 3.6], [5.22, 4.93, 4.11], [10.11, 2.7, 2.79], [0.43, 3.89, 0.95], [3.31, 2.58, 8.26], [0.78, 5.87, 10.68]], "P": [[8.32, 11.01, 7.55], [3.58, 9.47, 10.1]], "Si": [[7.35, 1.57, 3.32], [9.44, 1.24, 5.61], [11.24, 9.0, 10.68], [6.78, 4.72, 3.74], [9.78, 1.45, 1.8], [4.76, 3.83, 0.69], [0.71, 11.04, 5.65], [5.42, 1.07, 0.18], [1.43, 11.31, 0.01], [8.02, 5.74, 6.36], [10.87, 6.41, 6.84], [9.01, 6.96, 11.14], [0.47, 10.52, 2.65], [0.22, 2.71, 11.19], [5.8, 4.84, 8.06], [11.11, 2.96, 4.01], [4.32, 2.73, 9.52], [10.88, 9.27, 7.71], [4.64, 0.0, 2.75], [0.09, 5.47, 0.72], [1.38, 5.09, 5.04], [6.38, 6.3, 1.23], [4.26, 8.56, 1.68], [0.77, 5.0, 9.33], [1.23, 7.93, 1.68], [3.84, 4.26, 3.67]]}}, "density": {"method": "The volume that VASP's r²SCAN+rVV10 gave after the learned potential's quench.", "known_error": "It was 4% from the measured density (root mean square) in 45 oxide glasses and dense films.", "g_per_cm3": 2.4}, "thermal_conductivity": {"method": "Calculated by the harmonic theory of Allen and Feldman, in r²SCAN+rVV10 without spin, by our plane-wave PAW DFT code. That relaxed the cell's atoms again at its volume, to 0.003 eV/Å, and found its force constants by perturbation theory, at 500 eV and Γ. They were interpolated to 4×4×4 wavevectors, with the long-ranged forces of the Born charges. A mode's diffusivity sums its couplings to the others by the heat flux, and we gave that sum's delta function a Gaussian's standard deviation of 1.6 meV, which is four spacings of the lower half of the modes. The modes have Bose–Einstein statistics, and the structure is frozen at every temperature. Anharmonicity, the long free paths of sound waves, any electrons' heat and a film's interfaces are left out.", "known_error": "It usually reads low, and it failed its check on films. For about 55 bulk oxide glasses at room temperature, it gave a median 0.8 of the measured value, and 0.65 to 1.1 for eight in ten. About a quarter of those were measured as diffusivities, which we multiplied by our own heat capacities. For 19 oxide and nitride films the median was 0.8 too, but that range was 0.5 to 1.6, and it predicted the changes between one laboratory's films no better than assuming none. In–Zn and In–Ga–Zn oxides read 0.45 to 0.75, and no oxide of Hf or Zr could be checked. Other temperatures are nearly unchecked, and the cold values can be much lower still, as Si₃N₄'s was at 100 K.", "at_300_k_w_per_m_k": 0.774, "along_x_y_and_z_at_300_k_w_per_m_k": [0.813, 0.796, 0.711], "by_temperature_w_per_m_k": {"100 K": 0.396, "150 K": 0.544, "200 K": 0.645, "250 K": 0.718, "300 K": 0.774, "400 K": 0.85, "500 K": 0.899, "600 K": 0.931}}, "dielectric_response": {"method": "Perturbation theory in r²SCAN+rVV10 by our DFT code, on a shifted 2×2×2 mesh, with the ions' part from the harmonic modes at Γ. One soft mode can dominate that part in a cell.", "known_error": "These weren't themselves checked against measurements. In 356 oxide cells both constants were a median 2% above those of a method in VASP, whose static constant erred by about 25% against measured oxides. That one was 1.6 to 1.8 times too high for five of nine films with much La or Zr, and only 0.4 to 0.6 of the four highest measured constants, those of Nb₂O₅, SrTa₂O₆, LaLuO₃ and a bismuth borate.", "electronic_dielectric_constant": 2.18, "static_dielectric_constant": 3.99, "mean_born_charges_e": {"Ge": 3.18, "O": -1.58, "P": 3.31, "Si": 3.19}}, "run_times": ["r²SCAN+rVV10 relaxation, perturbation theory with a field and Allen–Feldman sums in our DFT code (97 atoms): 423 s on 16 vCPUs (AMD EPYC)."]}